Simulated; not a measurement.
{"formula": "GeS2", "space_group": "P2_1/c", "property": "vacancy", "of": {"defect": "Ge vacancy", "site": ["Ge", "4e", 0.329, 0.1516, 0.7208], "charge": 0}, "method": {"name": "r²SCAN+rVV10 supercell, relaxed in a fixed cell", "program": "dft", "known_error": "In 25 pure metals the vacancy's energy was 0.3 eV from the measured one on average and up to 1.1 eV off, and five vacancies other than O's in compounds with a gap were 0.2 to 1.1 eV too low; no alloy or metallic compound was checked, and of magnetic compounds only two oxides, whose O vacancies were 0.3 and 0.9 eV too high."}, "notes": ["It is in a supercell of 96 atoms that repeats every 13.2 Å.", "In the compound the chemical potential of Ge is at most its element's, and wherever it is lower, the vacancy costs less by as much.", "Only the neutral defect was calculated, though in a crystal with a gap a charged one may cost less.", "An element's sites are numbered in the order in which the structure lists them.", "The remaining notes are on the crystal's structure and ground state.", "A real form can lie above another if it is made at high pressure or temperature. DFT can also misrank two forms, as r²SCAN puts rutile above anatase, and hcp Co above bcc.", "The gap in r²SCAN+rVV10 is typically 20 to 30% too narrow, by our tests."], "caution": "The crystal's structure or ground state is in some doubt; see the notes after the results.", "values": {"formation_energy_with_its_atom_put_in_its_element_eV": 2.28, "element_as": "Ge (space group Fd-3m)", "change_of_net_moment_muB": 0.0}, "structure": {"cell": {"a": 6.719, "b": 16.122, "c": 11.445, "beta": 90.79}, "sites": [["Ge", "4e", 0.1576, 0.1527, 0.279], ["Ge", "4e", 0.1734, 0.6925, 0.7761], ["Ge", "4e", 0.329, 0.1516, 0.7208], ["Ge", "4e", 0.3399, 0.5026, 0.7045], ["S", "4e", 0.0731, 0.1691, 0.5998], ["S", "4e", 0.1686, 0.6772, 0.2133], ["S", "4e", 0.1763, 0.6091, 0.622], ["S", "4e", 0.2213, 0.0364, 0.3779], ["S", "4e", 0.2727, 0.1129, 0.1053], ["S", "4e", 0.3293, 0.2442, 0.8633], ["S", "4e", 0.3332, 0.0257, 0.8006], ["S", "4e", 0.4202, 0.6677, 0.9019]], "relaxed_in": "r²SCAN+rVV10", "starting_structure": "a measured one from the Crystallography Open Database"}, "ground_state": {"method": "r²SCAN+rVV10", "program": "dft", "energy_above_hull_meV_per_atom": 8, "magnetic_order": "none"}, "notes_on_the_results": {"notes": ["Of the sites that DFT relaxed, the cheapest is Ge3. With no atom moved, it would take 7.16 eV in a run without spin, and perhaps far less with spin.", "Relaxing moves the nearest atoms: 4 S by 0.21 to 0.65 Å inwards. That counts only the distance from the site, and the whole move is up to 1.15 Å. The distances that shorten by 0.4 Å or more, to under 3.6 Å, are 2 S–S from 3.66 to 2.07 Å, 2 Ge–S from 3.55 to 3.04 Å, 1 Ge–S from 3.81 to 3.15 Å, 1 S–S from 3.68 to 3.18 Å and 1 Ge–S from 4.37 to 3.42 Å.", "The crystal's gap in r²SCAN+rVV10 is 2.72 eV, and the vacancy leaves no level deep in it, and no free electrons or holes. Its filled levels lie up to about 0.2 eV above the valence band.", "A learned potential (PET-OMat) gave DFT its first guesses. It also pushed the atoms around this vacancy to look for other minima, and the lowest that it reached in that way led DFT to a higher form. From the undistorted crystal, DFT reached the same energy. 12 further starting structures for DFT, on two of the sites, had a new bond or two between the vacancy's anions. Those gave no clearly lower form. Also relaxed: Ge3 from a pushed guess, 0.03 eV higher (its largest move is S's 1.44 Å and its shortest new contact is S–S at 2.07 Å); Ge2 from its first guess, 0.22 eV higher (its largest move is S's 1.18 Å and its shortest new contact is S–S at 2.06 Å); Ge2 from a starting structure with bonded anions, 0.77 eV higher (its largest move is S's 2.17 Å, its shortest new contact is S–S at 2.06 Å and its highest filled level lies about 0.5 eV above the valence band); Ge3 from a starting structure with bonded anions, 0.79 eV higher; Ge2 from a starting structure with bonded anions, 1.37 eV higher; Ge3 from a starting structure with bonded anions, 1.43 eV higher; Ge2 from a starting structure with bonded anions, 2.33 eV higher; Ge3 from a starting structure with bonded anions, 2.48 eV higher. Further sites were relaxed only with that potential, which puts Ge1 and Ge4 higher, though it can misrank them.", "The remaining notes are on the crystal's structure and ground state.", "The crystal lies 8 meV per atom above another structure of this formula, a measured one (COD 1528803) in space group I-42d, whose strongest bonds, judged by their lengths, form a three-dimensional network."]}, "run_times": {"this_property": ["The learned potential PET-OMat, relaxations of a supercell with a vacancy (95 atoms, 4 defect positions): 2.3 min on 16 vCPUs (Intel Xeon).", "r²SCAN+rVV10 relaxation in a fixed cell, 18 runs (4 k-points): from 52 s (95 atoms, 5 steps) to 2.8 min (95 atoms, 17 steps) on 16 vCPUs (AMD EPYC), summing to 32 min.", "r²SCAN+rVV10 single point, 40 runs: from 14 s (48 atoms, 8 k-points) to 99 s (95 atoms, 4 k-points, spin-polarised) on 16 vCPUs (AMD EPYC), summing to 40 min.", "Together these used 20 vCPU-hours.", "Its runs, timed or not, include those on the perfect crystal, but not any shared ones behind its element's energy."]}}